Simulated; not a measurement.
{"material": "Fm-3m LaBi(100) on I4/mmm ZrAl₃(001)", "family": "joints between two conductors", "design": {"substrate": "ZrAl3", "film": "LaBi", "fit": 1}, "method": "One abrupt interface between two stoichiometric slabs in vacuum, at 0 K, with the film strained to the substrate. Indices are on the axes of each space group's standard setting. Each crystal was relaxed beforehand in r²SCAN+rVV10 in VASP. The learned potential PET-MAD ranked its faces and endings, and with D3 chose the arrangement, and but for magnetic metals and some other magnets set the film's thinning and inner displacements and each slab's far face, which DFT holds as they are. r²SCAN+rVV10 in our DFT code (PAW, 480 eV, dipole correction) relaxed up to 6 Å on each side of the interface, and the same atoms of each slab alone, for up to three pairs of endings. The values are those of the pair with the highest work of separation less the cost of its two cuts, which is the potential's less what the bare slabs gain in DFT.", "check_against_measurements": {"summary": "The works were compared with published values for 30 pairs. The 6 pairs of solid elements, whose values rest on estimated surface energies, were 0.27 J/m² off (root mean square), but the 24 of a metal on a carbide, nitride or boride, mostly measured as liquid drops and then raised by 28% (the median by which the solid metals' calculated surface energies exceed their liquids' measured surface tensions), were 1.3 J/m² too high on average, and their differences hardly beat predicting none (1.15 against 1.26 J/m²). The work functions of 41 faces, nearly all of elements, were 0.31 eV off, and 0.11 eV too low on average. Works between other compounds, and the distance, are unchecked. About a fifth of the library was added after this comparison: most of its magnets, ordered alloys and semimetals, every crystal of over 24 atoms, and those with Pr, Nd or a noble gas.", "properties": {"work of separation": {"bar": "missed, with an error in a change of 1.18 J/m², against a bar of 0.45 and 1.44 for predicting no change", "least_change_taken_as_resolved": "1.45 J/m²"}, "contact potential": {"bar": "missed, with an error in a change of 0.41 eV, against a bar of 0.30 and 0.82 for predicting no change", "least_change_taken_as_resolved": "0.45 eV"}}}, "warnings": ["Nothing tests how far the two crystals would react in time, or whether this interface could be grown. Other faces, endings or oxygen contents can give very different values."], "caution": "Some of these results are doubtful; see the notes after them.", "substrate": {"formula": "ZrAl3", "space_group": "I4/mmm", "lattice_lengths_A": [3.994, 3.994, 17.179], "face": "(001)", "cells_in_the_ending": 1, "outer_planes_before_relaxing": "ZrAl, Al₂ at 2.2 Å", "on_the_relaxed_bare_face": "each element's outermost atom lies at a depth of 0.0 Å for Al and 0.2 Å for Zr", "bare_work_function_eV": 4.27}, "film": {"formula": "LaBi", "space_group": "Fm-3m", "lattice_lengths_A": [6.63, 6.63, 6.63], "face": "(100)", "cells_in_the_ending": 1, "outer_planes_before_relaxing": "LaBi, LaBi at 3.3 Å", "on_the_relaxed_bare_face": "each element's outermost atom lies at a depth of 0.0 Å for Bi and 0.2 Å for La", "note": "The lattice lengths are the unstrained crystal's, and the bare levels the strained film's.", "bare_work_function_eV": 3.74}, "fit": "4 cells of LaBi(100) on 5 of ZrAl₃(001), with [01-1] along [2-10], in 79.8 Å² and 112 atoms; the film is strained by −4.8% and −4.8% in the plane and +0.1% along its normal", "values": {"work_of_separation_J_per_m2": 1.31, "shortest_distance_across_A": 2.72, "contact_potential_eV": -0.53}, "standard_errors": {"work_of_separation_J_per_m2": 0.02, "contact_potential_eV": 0.01, "shortest_distance_across_A": 0.14}, "definitions": {"work_of_separation_J_per_m2": "The energy to part the interface into two relaxed slabs, with the film still strained.", "shortest_distance_across_A": "The shortest distance between an atom of the substrate and one of the film.", "contact_potential_eV": "The film's work function less the substrate's, on the bare faces that join.", "standard_errors": "Rough allowances for tied endings, a field in a slab, charge in r²SCAN's bands or a semimetal's gap on the k-mesh. They aren't statistical, and leave out the method's own error."}, "search": ["the learned potential PET-MAD, with D3's dispersion, relaxed 32 placings of 2 pairs of endings, and has a work of separation of 1.50 J/m² for this one", "ZrAl₃ ends, before relaxing and in one cell of its face, in ZrAl, Al₂ at 2.2 Å", "LaBi ends, before relaxing and in one cell of its face, in LaBi, LaBi at 3.3 Å"], "other_endings": ["in the same DFT with ZrAl₃ ending in Al₂, ZrAl at 2.2 Å, which ranks 0.02 J/m² behind: contact potential −0.51 eV and work of separation 1.27 J/m², with a bare work function of 4.25 eV for ZrAl₃ and Bi–Al nearest across (its joined cell's furthest atom, of Al, moved 0.28 Å)", "another pair of endings ties with the first, in this ranking or in the potential's alone, so its values could have come first"], "bonding": "shortest distance across 2.72 Å (Bi–Al, the film's atom first); contacts within 1.17 times their covalent radii and 0.7 Å of both atoms' shortest: Bi–Al 1.3 per nm² at 2.72 Å, Bi–Zr 6.3 per nm² at 3.07–3.26 Å, La–Al 5.0 per nm² at 3.36 Å, La–Zr 5.0 per nm² at 3.46 Å", "structure": {"cell_A": [[3.994, 7.988, 0.0], [-7.988, 3.994, 0.0], [0.0, 0.0, 40.96]], "symbols": "Al Al Al Zr Al Al Zr Al Al Al Al Zr Al Al Zr Al Al Al Al Zr Al Al Zr Al Al Al Al Zr Al Al Zr Al Al Al Al Zr Al Al Zr Al Al Al Al Zr Al Al Zr Al Al Al Al Zr Al Al Zr Al Al Al Al Zr Al Al Zr Al Al Al Al Zr Al Al Zr Al Al Al Al Zr Al Al Zr Al La Bi La Bi La Bi La Bi La Bi La Bi La Bi La Bi La Bi La Bi La Bi La Bi La Bi La Bi La Bi La Bi", "substrate_atoms": 80, "positions_from_the_learned_potential_A": [[-2.0, 7.99, 6.6], [-0.01, 5.99, 6.59], [-4.0, 3.99, 8.7], [-2.0, 5.99, 8.79], [-0.0, 5.99, 10.83], [-2.0, 7.99, 10.83], [-2.0, 5.99, 12.85], [-0.0, 7.99, 12.96], [-0.0, 5.99, 15.1], [-2.0, 7.99, 15.1], [-1.98, 5.99, 17.18], [0.02, 7.98, 17.36], [-1.98, 4.02, 19.41], [-3.99, 5.99, 19.42], [-4.07, 3.98, 21.42], [-1.95, 5.98, 21.41], [-5.99, 3.99, 6.6], [-0.01, 9.98, 6.59], [-4.0, 7.99, 8.7], [-2.0, 9.98, 8.79], [-0.0, 9.98, 10.83], [-5.99, 3.99, 10.83], [-2.0, 9.98, 12.85], [-3.99, 3.99, 12.96], [-0.0, 9.98, 15.1], [-5.99, 3.99, 15.1], [-2.0, 9.99, 17.21], [-3.98, 4.02, 17.36], [-1.98, 7.91, 19.32], [-4.08, 9.97, 19.32], [-3.91, 8.0, 21.42], [-2.0, 9.99, 20.89], [1.99, 3.99, 6.6], [-4.0, 5.99, 6.59], [3.99, 7.99, 8.7], [-5.99, 5.99, 8.79], [-4.0, 5.99, 10.83], [1.99, 3.99, 10.83], [-5.99, 5.99, 12.85], [-3.99, 7.99, 12.96], [-3.99, 5.99, 15.1], [2.0, 3.99, 15.1], [-6.0, 5.99, 17.18], [-4.0, 7.97, 17.36], [-6.0, 4.08, 19.33], [-0.02, 2.02, 19.41], [-3.98, 11.9, 21.42], [-6.03, 6.0, 21.42], [1.99, 7.99, 6.6], [-4.0, 9.98, 6.59], [-0.01, 3.99, 8.7], [1.99, 5.99, 8.79], [-4.0, 9.98, 10.83], [1.99, 7.99, 10.83], [2.0, 5.99, 12.85], [3.99, 7.99, 12.96], [-3.99, 9.98, 15.1], [2.0, 7.99, 15.1], [2.0, 5.98, 17.18], [-0.02, 0.01, 17.36], [1.98, 3.97, 19.41], [0.02, 5.97, 19.41], [0.0, 3.99, 21.56], [1.99, 5.95, 21.42], [-2.0, 3.99, 6.6], [-0.01, 2.0, 6.59], [-0.01, 7.99, 8.7], [-2.0, 2.0, 8.79], [-0.0, 2.0, 10.83], [-2.0, 3.99, 10.83], [-2.0, 2.0, 12.85], [-0.0, 3.99, 12.96], [-0.0, 2.0, 15.1], [-2.0, 3.99, 15.1], [-1.99, 2.01, 17.18], [0.0, 4.0, 17.35], [2.0, 7.99, 19.42], [-3.91, 2.01, 19.32], [-0.01, 8.07, 21.42], [-1.98, 2.04, 21.41], [-2.0, 9.98, 34.22], [-1.0, 6.98, 34.37], [-5.0, 8.97, 31.02], [-2.0, 9.97, 30.99], [-2.0, 9.98, 27.76], [-4.98, 8.99, 27.67], [-5.05, 9.02, 24.46], [-2.0, 9.98, 23.63], [-4.0, 5.98, 34.22], [-3.0, 2.99, 34.37], [-6.99, 4.97, 31.02], [-4.0, 5.97, 30.99], [-4.0, 5.99, 27.68], [-6.99, 4.97, 27.67], [-6.96, 5.04, 24.46], [-3.99, 5.99, 23.91], [1.99, 7.98, 34.22], [-5.0, 8.98, 34.37], [-1.0, 6.97, 31.02], [1.99, 7.97, 30.99], [1.99, 7.99, 27.68], [-1.01, 7.0, 27.67], [-1.03, 6.94, 24.46], [2.0, 7.99, 23.92], [-0.0, 3.98, 34.22], [-6.99, 4.98, 34.37], [-3.0, 2.98, 31.02], [-0.0, 3.98, 30.99], [-0.0, 3.99, 27.77], [-3.01, 2.99, 27.67], [-2.95, 2.96, 24.46], [-0.0, 3.99, 24.55]], "relaxed_positions_A": [[-2.0, 7.99, 6.6], [-0.01, 5.99, 6.59], [-4.0, 3.99, 8.7], [-2.0, 5.99, 8.79], [-0.0, 5.99, 10.83], [-2.0, 7.99, 10.83], [-2.0, 5.99, 12.85], [0.0, 7.99, 12.96], [0.0, 5.99, 15.1], [-2.0, 7.99, 15.1], [-1.99, 5.99, 17.21], [0.02, 7.98, 17.36], [-1.98, 4.01, 19.42], [-3.99, 5.99, 19.41], [-4.06, 4.0, 21.43], [-1.94, 5.98, 21.44], [-5.99, 3.99, 6.6], [-0.01, 9.98, 6.59], [-4.0, 7.99, 8.7], [-2.0, 9.98, 8.79], [-0.0, 9.98, 10.83], [-5.99, 3.99, 10.83], [-2.0, 9.98, 12.85], [-3.99, 3.99, 12.96], [0.0, 9.98, 15.1], [-5.99, 3.99, 15.1], [-2.0, 9.98, 17.27], [-3.98, 4.01, 17.36], [-1.99, 7.91, 19.34], [-4.08, 9.97, 19.34], [-3.92, 7.98, 21.43], [-2.0, 9.98, 20.93], [1.99, 3.99, 6.6], [-4.0, 5.99, 6.59], [3.99, 7.99, 8.7], [-5.99, 5.99, 8.79], [-4.0, 5.99, 10.83], [1.99, 3.99, 10.83], [-5.99, 5.99, 12.85], [-3.99, 7.99, 12.96], [-3.99, 5.99, 15.1], [2.0, 3.99, 15.1], [-6.0, 5.99, 17.21], [-4.0, 7.97, 17.36], [-6.0, 4.08, 19.34], [-0.02, 2.01, 19.42], [-4.0, 11.91, 21.43], [-6.05, 6.0, 21.44], [1.99, 7.99, 6.6], [-4.0, 9.98, 6.59], [-0.01, 3.99, 8.7], [1.99, 5.99, 8.79], [-4.0, 9.98, 10.83], [1.99, 7.99, 10.83], [2.0, 5.99, 12.85], [3.99, 7.99, 12.96], [-3.99, 9.98, 15.1], [2.0, 7.99, 15.1], [2.0, 5.98, 17.21], [-0.02, 0.01, 17.36], [1.98, 3.97, 19.42], [0.02, 5.98, 19.42], [-0.0, 3.99, 21.54], [1.98, 5.93, 21.44], [-2.0, 3.99, 6.6], [-0.01, 2.0, 6.59], [-0.01, 7.99, 8.7], [-2.0, 2.0, 8.79], [-0.0, 2.0, 10.83], [-2.0, 3.99, 10.83], [-2.0, 2.0, 12.85], [0.0, 3.99, 12.96], [0.0, 2.0, 15.1], [-2.0, 3.99, 15.1], [-2.0, 2.0, 17.21], [0.0, 3.99, 17.36], [2.0, 7.99, 19.41], [-3.91, 2.01, 19.34], [0.01, 8.06, 21.43], [-1.98, 2.05, 21.44], [-2.0, 9.99, 34.34], [-1.0, 6.99, 34.49], [-5.0, 8.98, 31.14], [-2.0, 9.98, 31.11], [-2.0, 9.98, 27.85], [-4.98, 8.99, 27.79], [-5.06, 9.02, 24.53], [-2.0, 9.98, 23.65], [-4.0, 5.99, 34.34], [-3.0, 3.0, 34.49], [-6.99, 4.99, 31.14], [-4.0, 5.99, 31.11], [-4.0, 5.99, 27.79], [-6.99, 4.97, 27.79], [-6.95, 5.05, 24.53], [-4.0, 5.99, 24.02], [2.0, 7.99, 34.34], [-4.99, 8.99, 34.49], [-1.0, 6.98, 31.14], [1.99, 7.98, 31.11], [1.99, 7.99, 27.79], [-1.0, 7.0, 27.79], [-1.04, 6.92, 24.53], [2.0, 7.99, 24.02], [-0.0, 4.0, 34.34], [-6.99, 4.99, 34.49], [-3.0, 2.99, 31.14], [-0.0, 3.99, 31.11], [-0.0, 3.99, 27.84], [-3.01, 2.99, 27.79], [-2.94, 2.95, 24.53], [-0.0, 3.99, 24.61]], "largest_force_eV_per_A": 0.04}, "notes_on_the_results": {"warnings": ["LaBi has few states at its Fermi level, which its faces, strain or doping can therefore move, and it's calculated without spin–orbit coupling."]}, "run_times": ["structure search with the learned potential PET-MAD and D3 (112 atoms): 156 s on 16 vCPUs (AMD EPYC).", "r²SCAN+rVV10 relaxation of a slab in our DFT code, 5 runs (32 to 112 atoms): 28 to 441 s each on 16 vCPUs (AMD EPYC, Intel Xeon).", "r²SCAN+rVV10 single point of a slab in our DFT code, 2 runs (112 atoms): 365 to 376 s each on 60 vCPUs (Intel Xeon).", "r²SCAN+rVV10 single point of a slab in our DFT code, 3 runs (32 to 80 atoms): 86 to 110 s each on 16 vCPUs (AMD EPYC)."]}